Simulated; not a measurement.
{"formula": "EuHo2S4", "space_group": "Pnma", "property": "Mössbauer parameters", "of": {"nucleus": "151Eu"}, "method": {"name": "r²SCAN", "program": "our DFT code", "known_error": "In our tests its isomer shifts missed 26 measured ones by 1.3 mm/s on average, of a range of 14."}, "notes": ["The parameters are for atoms at rest. Velocities are for the γ ray of 21.54 keV. The coupling is eQVzz, for the ground level's tabulated quadrupole moment Q of +903 mb (Stone, IAEA, INDC(NDS)-0833, 2021).", "Spin–orbit coupling is left out, which can move the gradients at and beside Eu. In our tests it moved some heavy elements' by next to nothing, and Bi's in Bi₂Se₃ by over half.", "The gradients are those of the magnetic state, whose order, uneven filling of the orbitals or slight distortion can give a site a gradient or an asymmetry that the structure's symmetry forbids.", "The remaining notes are on the crystal's structure and ground state.", "Ho is calculated as trivalent, with its 4f electrons held in the core, so their moment and levels are left out. Its PAW file is pslibrary's, regenerated with an added f projector that was set by agreement with VASP.", "r²SCAN can make the volume of a compound of divalent Eu 5% too small.", "r²SCAN puts europium's filled 4f states too high, so the real gap may be much wider than r²SCAN's.", "r²SCAN can choose the wrong magnetic order, or give one to a crystal that really has none."], "caution": "The crystal's structure or ground state is in some doubt; see the notes after the results.", "values": {"sites": {"Eu": {"isomer_shift_mm_per_s": -12.6, "quadrupole_coupling_mm_per_s": -2.33, "Vzz_1e21_V_per_m2": -1.85, "asymmetry": 0.33, "Vzz_axis": "along b"}}}, "structure": {"cell": {"a": 11.872, "b": 3.946, "c": 14.192}, "sites": [["Eu", "4c", 0.2425, 0.25, 0.1622], ["Ho", "4c", 0.0673, 0.25, 0.3893], ["Ho", "4c", 0.0821, 0.25, 0.8999], ["S", "4c", 0.0877, 0.25, 0.5789], ["S", "4c", 0.2929, 0.25, 0.823], ["S", "4c", 0.3686, 0.25, 0.5287], ["S", "4c", 0.4764, 0.25, 0.2843]], "relaxed_in": "r²SCAN", "starting_structure": "a calculated one from the Materials Project"}, "ground_state": {"method": "r²SCAN", "program": "our DFT code", "energy_above_hull_meV_per_atom": 0, "magnetic_order_without_the_4f_moments_of_Ho": "antiferromagnetic", "kind_of_order_is_decided_in_this_method": false}, "notes_on_the_results": {"notes": ["No hyperfine field is given, since in our tests at Eu and Gd its contact part was 3 to 8 times the whole measured field.", "The isomer shift is against EuF₃, from the density at the nucleus by a straight line that is fitted to the measured shifts of 26 sites. It spreads the shifts of Eu(II) about half as widely again as they are measured. For Eu(III) it has held only in oxides and a fluoride. Beside Cl and Br, r²SCAN left that ion partly divalent, and its shift 4 mm/s too low. We haven't compared this nucleus's calculated couplings with measured ones. Any hyperfine field from the 4f moments of Ho is left out.", "The remaining notes are on the crystal's structure and ground state.", "The magnetic order is undecided, since the lowest states are too close to rank with confidence."]}, "run_times": {"this_property": ["Our DFT code, r²SCAN single point with electric field gradients (28 atoms, 56 k-points, spin-polarised): 2.5 min on 16 vCPUs (AMD EPYC)."]}}